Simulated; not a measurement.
{"formula": "Cs3Sn2I5Cl2", "space_group": "I4/mmm", "property": "relaxed structure and formation energy", "method": {"name": "r²SCAN+rVV10", "program": "our DFT code"}, "notes": ["A learned potential took the relaxation's first steps, and DFT finished it. No distortion of lower symmetry was looked for, except any that an order of spins or orbitals brings, so the crystal may be unstable against one.", "The values with spin–orbit coupling rest on a further run, with no atom moved. All the others leave it out. In our tests on six compounds, our DFT code and VASP differed by 0.01 eV per atom on average in the coupling's effect on the formation energy.", "The hull is built from a list of measured and predicted phases of these elements, in the same method. Most of those were relaxed by a learned potential and then loosely by DFT, which in a few left the potential's cell as it was.", "A label such as Cs1 counts that element's sites, in the structure's order.", "The formation energy is relative to bcc Cs, grey Sn, solid I₂ and Cl₂ molecules.", "Our list of phases has no other structure of this formula, so none was compared.", "With spin–orbit coupling a gap in r²SCAN+rVV10 is usually too narrow, so it needn't be nearer the real one than the gap without."], "caution": "Some of these results are doubtful; see the notes after them.", "values": {"formation_energy_eV_per_atom": -1.314, "energy_above_hull_meV_per_atom": 64, "cohesive_energy_eV_per_atom": 2.91, "band_gap_eV": 0.84, "gap_is_direct": true, "least_direct_gap_eV": 0.84, "density_g_per_cm3": 3.98, "volume_Å3_per_atom": 46.62, "magnetic_order": "none", "formation_energy_with_spin_orbit_eV_per_atom": -1.302, "band_gap_with_spin_orbit_eV": 0.61, "least_direct_gap_with_spin_orbit_eV": 0.61, "dimensions_of_bonding": 3, "is_polar": false, "nearest_neighbours_Å": {"Sn–Cl": 2.68, "Sn–I": 3.1, "Cs–Cl": 3.34, "Cs–I": 3.92}, "neighbours": {"Cs1": "12 I (8 at 4.32 and 4 at 4.37 Å) [CsI₁₂ cuboctahedron]", "Cs2": "1 Cl at 3.34 Å and 4 I at 3.92 Å", "Sn": "1 Cl at 2.68 Å and 5 I (4 at 3.10 and 1 at 3.20 Å) [SnClI₅ octahedron, angles 87 to 93°]", "I1": "2 Sn at 3.20 Å (180° apart) and 4 Cs at 4.37 Å", "I2": "2 Sn at 3.10 Å (173° apart) and 4 Cs (2 at 3.92 and 2 at 4.32 Å)", "Cl": "1 Sn at 2.68 Å and 1 Cs at 3.34 Å"}, "lowest_mixture_of_other_formulas": [{"formula": "Cs2SnI2Cl2", "space_group": "I4/mmm", "share_of_atoms": 0.583, "formation_energy_eV_per_atom": -1.599, "structure_is_from": "OQMD"}, {"formula": "CsSnI3", "space_group": "Pnma", "share_of_atoms": 0.417, "formation_energy_eV_per_atom": -1.071, "structure_is_from": "the Materials Project"}], "energy_above_that_mixture_meV_per_atom": 64}, "structure": {"cell": {"a": 6.18, "c": 29.297}, "sites": [["Cs", "2a", 0, 0, 0], ["Cs", "4e", 0, 0, 0.1853], ["Sn", "4e", 0, 0, 0.3908], ["I", "2b", 0, 0, 0.5], ["I", "8g", 0, 0.5, 0.1032], ["Cl", "4e", 0, 0, 0.2995]], "relaxed_in": "r²SCAN+rVV10", "before_relaxation": {"source": "a calculated one from the Alexandria database", "space_group": "I4/mmm", "cell": {"a": 6.314, "c": 29.784}, "sites": [["Cs", "2a", 0, 0, 0], ["Cs", "4e", 0, 0, 0.1863], ["Sn", "4e", 0, 0, 0.3905], ["I", "2b", 0, 0, 0.5], ["I", "8g", 0, 0.5, 0.1048], ["Cl", "4e", 0, 0, 0.2998]]}}, "notes_on_the_results": {"notes": ["Through its 5 I and 1 Cl, Sn shares corners with 5 Sn (Sn–I–Sn 173 to 180°). That count leaves out Cs.", "No moments survive from a start with parallel spins.", "The band gap is direct, at the zone-boundary point k = (0.5, 0.5, 0). Here k is in the reciprocal axes of the conventional cell.", "At its size, the gap in r²SCAN+rVV10 is typically 20 to 40% too narrow, by our tests, and can be under half the real one."], "on_the_method": {"known_error": "On compounds with a large volume per atom in our tests, it missed measured formation enthalpies by 0.06 eV per atom and volumes by 1.7% on average. Its competing phases and elements may have used any of our builds. Put on one zero, their energies agreed within 0.13 meV per atom in nine of ten, but about one magnetic run in fifty ended in another state."}}, "run_times": {"relaxation_and_ground_state": ["The learned potential PET-MAD, first guess at the structure, which DFT may not use (12 atoms): 9 s on 4 vCPUs (AMD EPYC).", "Our DFT code, r²SCAN+rVV10 single point, 2 runs (12 atoms, 25 k-points): 14 s and 18 s (spin-polarised) on 4 vCPUs (Intel Xeon).", "Our DFT code, r²SCAN+rVV10 relaxation (12 atoms, 25 k-points, 7 steps): 38 s on 4 vCPUs (Intel Xeon).", "Our DFT code, r²SCAN+rVV10 relaxation (12 atoms, 72 k-points, 3 steps): 10 s on 16 vCPUs (Intel Xeon).", "Our DFT code, r²SCAN+rVV10 single point with band energies, 2 runs (12 atoms, 72 k-points): 10 s (bands at 23 k-points) and 26 s (bands at 49 k-points) on 16 vCPUs.", "Our DFT code, r²SCAN+rVV10 single point with band energies, 2 runs (12 atoms, 72 k-points): 25 s (bands at 5 k-points) and 31 s (bands at 7 k-points) on 4 vCPUs (Intel Xeon).", "Our DFT code, r²SCAN+rVV10+SOC single point with band energies, 2 runs (12 atoms, 25 k-points): 16 s (bands at 5 k-points) and 23 s (with a search for the band edges over many further k-points) on 16 vCPUs (Intel Xeon).", "Together these used 32 vCPU-minutes."]}}